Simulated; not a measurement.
{"formula": "Ti2Co3Si", "space_group": "P6_3/mmc", "property": "magnetocrystalline anisotropy and orbital moments", "method": {"name": "r²SCAN with spin–orbit coupling, in the projected form, by second variation, summed by tetrahedra, without the spins' canting", "program": "dft", "known_error": "On 20 ferromagnetic metals in our tests, given their measured structures and orders, it had the measured easy direction for 16 and the anisotropy constant within a factor of two for 10, but another order can reverse its sign. r²SCAN has no unique form for spins that can tilt. On 60 random magnets with small cells, in the DFT code but with smearing, older PAW data and coarser k-meshes, the spin–orbit part in its multicollinear form, which we trust less, differed from the projected form's by a median of 21%, and had the other sign for 6."}, "notes": ["The anisotropy is for 0 K, and includes the dipolar energy. We haven't tested the orbital moments against measurements.", "The remaining notes are on the crystal's structure and ground state.", "r²SCAN puts the magnetic metals Cr, Fe and Co too low in energy beside many of their compounds, so one that has been made can seem unstable, most of all where that element is among its competing phases."], "caution": "Some of these results are doubtful; see the notes after them.", "structure": {"cell": {"a": 4.785, "c": 7.295}, "sites": [["Ti", "4f", "1/3", "2/3", 0.061], ["Co", "6h", 0.8291, 0.6582, 0.25], ["Si", "2a", 0, 0, 0]], "relaxed_in": "r²SCAN", "starting_structure": "a calculated one from the Open Quantum Materials Database"}, "values": {"anisotropy_constant_MJ_per_m3": 0.038, "anisotropy_energy_meV_per_magnetic_atom": 0.0057, "easy_axis": "c", "direction_is_clear_of_the_k_point_error": false, "spin_magnetisation_T": 0.06, "orbital_moments_μB": {"spins along c": {"Ti": -0.002, "Co": 0.013}, "spins along a": {"Ti": -0.005, "Co": 0.013}}}, "ground_state": {"method": "r²SCAN", "program": "dft", "energy_above_hull_meV_per_atom": 94, "magnetic_order": "ferromagnetic", "kind_of_order_is_decided_in_this_method": false}, "notes_on_the_results": {"notes": ["Spin–orbit coupling is added to the collinear state by second variation. In r²SCAN the spin moments within atomic spheres are Ti −0.11, Co 0.23 μB.", "The easy axis comes out as c. Spins at right angles to it, along a, cost 0.0057 meV per magnetic atom more, so K = 0.0379 MJ/m³, to within about 0.0230 from the k-points and how they are summed. K is too near its error, so which direction is easier isn't settled.", "In meV per magnetic atom, the energy along a less that along c is made of −0.0006 from spin–orbit coupling in second variation with smearing, +0.0069 from removing the smearing and −0.0006 from the dipolar fields between the atoms (without a sample's shape). Half the change in each element's spin–orbit energy is Ti −0.0001, Co +0.0003, Si −0.0002. That splits what two elements cause together equally between them, and would add up to the first part if second order were exact. Here the shares add up to +0.0000, which is far from it, so they are at best a rough guide to which element causes the anisotropy.", "Orbital moments are means over a site's atoms, projected on orthogonalised (Löwdin) atomic orbitals, in second variation, and positive where parallel to the atom's spin.", "The anisotropy field 2|K|/M would be 1.58 T and the hardness 3.61, but no field, magnetic hardness or energy product is given as a value, since K's sign isn't settled.", "The dipolar part is summed over the spin density of the run without spin–orbit coupling. It leaves out each atom's field on itself, taking an atom to be all the points that lie nearest to it.", "In its projected form, r²SCAN sees the spin density only along the direction that is being tested, so a tilt of the spins away from that direction has no exchange field. Symmetry lets the spins cant when they lie along some of these directions. The projected form leaves out the energy of that canting, which can exceed the whole anisotropy, and reverse its sign.", "The moments in this calculation differ from the ground state's by up to 0.15 μB, so it may be in another electronic state, with another anisotropy.", "By the DFT code's own check, second variation's spin–orbit part may be off even in sign, through terms of higher order in the coupling or too coarse a k-mesh.", "The finest k-mesh has 2,560 points. The directions' energies are summed on it by tetrahedra, which have no smearing but converge more slowly with the k-mesh. The density, the spin and orbital moments and the elements' shares have a Gaussian smearing of 0.1 eV. The PAW data and the cutoff, of 561 eV, are the defaults of the DFT code.", "The remaining notes are on the crystal's structure and ground state.", "The magnetic order is undecided, since the lowest states are too close to rank with confidence. DFT often gives a metal weak moments that the real one lacks, so this one's may not be real."]}, "run_times": {"this_property": ["r²SCAN single point (12 atoms, 320 k-points, spin-polarised): 28 s on 4 vCPUs (Intel Xeon).", "NumPy and SciPy, dipolar sum over the spin density: 7 s on 4 vCPUs (Intel Xeon).", "r²SCAN single point with force-theorem magnetic anisotropy, continued from the converged state (12 atoms, 320 k-points, 2,560-point k-mesh for the non-self-consistent bands, spin-polarised): 3.4 min on 4 vCPUs (Intel Xeon).", "Together these used 16 vCPU-minutes."]}}